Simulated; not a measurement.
{"series": "Guests on Ge's site in GeO2 (P4_2/mnm)", "what_changes": "the guest", "about": "These values are gathered from the members' own records, and the series may have further members that aren't given here. A pair of members is compared in the methods that have both. The methods disagree on it if two put it in opposite orders, each by more than any stated margin, and it's otherwise too close to tell if one is within that margin. Signs are counted likewise. A percentage is null where the mean size is within the margin. Agreement between methods doesn't show that they're right.", "quantities": [{"quantity": "the donor level, at which it stops being positive, in eV below the conduction-band bottom", "methods_and_checks": ["Each member is one guest atom in a supercell at one k-point, corrected for the cell's size, and usually by a larger cell in r²SCAN, which in narrow gaps has four. With VASP its structures were searched for in PBEsol and relaxed in r²SCAN, with rVV10 where that is named. The hybrids HSE06 and DD-RSH-CAM, in our DFT code, start mainly from those and from each other's, and r²SCAN's levels are set against HSE06's band edges, so the three aren't independent. Spin–orbit coupling is left out. Where an element has several sites, members may be on different ones. A value that isn't settled is left out, and the members' own records have further doubts. On 104 measured levels r²SCAN was 14% of the gap off on average, which passed our mark. It missed on 3d metals on a site and in Ge. On 105 measured levels HSE06 was 13% of the gap off on average, which passed our mark. It missed on 3d metals on a site, on interstitials and in Ge. On 98 measured levels DD-RSH-CAM was 16% of the gap off on average, which passed our mark. It missed on 3d metals on a site, on interstitials, in Ge, on single acceptors, on interstitial hydrogen and on 3d metals. The tests of the method as it's run here weren't blind: the calculation, and our rules for which values count, were refined after results on those cases had been seen, though nothing was fitted to them. In earlier blind tests against measurement, all three passed our mark on hydrogen and missed it on single donors, and r²SCAN passed it on 3d metals and missed it on single acceptors. A level in the gap is never negative, so the tally of signs says nothing here."], "members": [{"member": "Li", "note": "None is counted, though there may be one, in r²SCAN. It isn't settled in HSE06 and DD-RSH-CAM. At a charge of +1 the larger supercell gave no usable energy for its lowest state."}, {"member": "Be", "note": "None is counted, though there may be one, in each method. In DD-RSH-CAM a state came from a start with a further trapped hole, which r²SCAN wasn't given."}, {"member": "C", "note": "It rests on a trapped carrier's orbital in r²SCAN.", "r²SCAN": 2.59, "HSE06": 3.06, "DD-RSH-CAM": 3.26}, {"member": "Na", "note": "None is counted, though there may be one, in each method."}, {"member": "Mg", "note": "None is counted, though there may be one, in each method."}, {"member": "Al", "note": "None is counted, though there may be one, in r²SCAN and HSE06. In DD-RSH-CAM a state came from a start with a further trapped hole, which r²SCAN wasn't given.", "DD-RSH-CAM": 3.95}, {"member": "Si", "note": "It rests on a trapped carrier's orbital in r²SCAN. None was found in HSE06.", "r²SCAN": 3.53, "DD-RSH-CAM": 4.14}, {"member": "P", "note": "A hydrogen-like model gives it in each method.", "r²SCAN": 0.02, "HSE06": 0.02, "DD-RSH-CAM": 0.02}, {"member": "K", "note": "It is (+2/−1) in HSE06 and DD-RSH-CAM. It isn't settled in r²SCAN. In HSE06 and DD-RSH-CAM a state came from a start with a further trapped hole, which r²SCAN wasn't given.", "HSE06": 2.88, "DD-RSH-CAM": 3.38}, {"member": "Ca", "note": "None is counted, though there may be one, in each method."}, {"member": "Sc", "note": "None is counted, though there may be one, in r²SCAN and HSE06. In DD-RSH-CAM a state came from a start with a further trapped hole, which r²SCAN wasn't given.", "DD-RSH-CAM": 4.0}, {"member": "Ti", "note": "None was found in HSE06. None is counted, though there may be one, in r²SCAN. It has no larger supercell.", "DD-RSH-CAM": 4.25}, {"member": "V", "r²SCAN": 2.42, "HSE06": 3.03, "DD-RSH-CAM": 4.21}, {"member": "Mn", "note": "None was found in HSE06. None is counted, though there may be one, in r²SCAN.", "DD-RSH-CAM": 4.37}, {"member": "Fe", "note": "It has no larger supercell.", "r²SCAN": 2.97, "HSE06": 3.55, "DD-RSH-CAM": 4.77}, {"member": "Ni", "note": "It is (+1/−1) in DD-RSH-CAM. None was found in HSE06. None is counted, though there may be one, in r²SCAN.", "DD-RSH-CAM": 4.17}, {"member": "Zn", "note": "None is counted, though there may be one, in each method. It was also given starting structures that our other runs suggested, which other members may have lacked."}, {"member": "Ga", "note": "None is counted, though there may be one, in r²SCAN and HSE06. In DD-RSH-CAM a state came from a start with a further trapped hole, which r²SCAN wasn't given.", "DD-RSH-CAM": 3.97}, {"member": "As", "note": "It is (+1/−1) in DD-RSH-CAM. It isn't settled in r²SCAN and HSE06.", "DD-RSH-CAM": 0.46}, {"member": "Sr", "note": "None is counted, though there may be one, in each method."}, {"member": "Zr", "note": "It rests on a trapped carrier's orbital in r²SCAN. None was found in HSE06.", "r²SCAN": 3.63, "DD-RSH-CAM": 4.3}, {"member": "Nb", "note": "It isn't settled in r²SCAN.", "HSE06": 0.89, "DD-RSH-CAM": 1.48}, {"member": "Mo", "r²SCAN": 1.0, "HSE06": 1.32, "DD-RSH-CAM": 2.11}, {"member": "Ru", "note": "It has no larger supercell.", "r²SCAN": 2.47, "HSE06": 2.87, "DD-RSH-CAM": 3.48}, {"member": "Rh", "r²SCAN": 2.59, "HSE06": 3.1, "DD-RSH-CAM": 3.96}, {"member": "Pd", "note": "None was found in r²SCAN and HSE06. None is counted, though there may be one, in DD-RSH-CAM."}, {"member": "Cd", "note": "None is counted, though there may be one, in each method."}, {"member": "In", "note": "None is counted, though there may be one, in r²SCAN and HSE06. In DD-RSH-CAM a state came from a start with a further trapped hole, which r²SCAN wasn't given.", "DD-RSH-CAM": 4.02}, {"member": "Sn", "note": "None was found in r²SCAN and HSE06. None is counted, though there may be one, in DD-RSH-CAM."}, {"member": "Sb", "note": "A hydrogen-like model gives it in each method.", "r²SCAN": 0.02, "HSE06": 0.02, "DD-RSH-CAM": 0.02}, {"member": "Ba", "note": "None is counted, though there may be one, in r²SCAN. At a charge of +1 the larger supercell gave no usable energy for its lowest state.", "HSE06": 3.45, "DD-RSH-CAM": 3.91}, {"member": "La", "note": "None was found in r²SCAN. None is counted, though there may be one, in HSE06.", "DD-RSH-CAM": 3.81}, {"member": "Ce", "note": "It rests on a trapped carrier's orbital in r²SCAN. None was found in HSE06.", "r²SCAN": 3.48, "DD-RSH-CAM": 4.19}, {"member": "Gd", "note": "None is counted, though there may be one, in r²SCAN. Its 4f electrons are held in the core. In HSE06 and DD-RSH-CAM a state came from a start with a further trapped hole, which r²SCAN wasn't given.", "HSE06": 3.66, "DD-RSH-CAM": 3.85}, {"member": "Er", "note": "None is counted, though there may be one, in r²SCAN and HSE06. Its 4f electrons are held in the core. In DD-RSH-CAM a state came from a start with a further trapped hole, which r²SCAN wasn't given.", "DD-RSH-CAM": 3.9}, {"member": "Hf", "note": "None was found in r²SCAN and HSE06. None is counted, though there may be one, in DD-RSH-CAM."}, {"member": "Ta", "note": "It rests on a trapped carrier's orbital in r²SCAN. It isn't settled in HSE06.", "r²SCAN": 0.53, "DD-RSH-CAM": 0.65}, {"member": "W", "r²SCAN": 0.29, "HSE06": 0.4, "DD-RSH-CAM": 1.08}, {"member": "Ir", "note": "It has no larger supercell.", "r²SCAN": 2.05, "HSE06": 2.34, "DD-RSH-CAM": 3.06}, {"member": "Pt", "note": "It has no larger supercell.", "r²SCAN": 2.78, "HSE06": 3.28, "DD-RSH-CAM": 4.13}, {"member": "Pb", "note": "None was found in r²SCAN and HSE06. None is counted, though there may be one, in DD-RSH-CAM."}, {"member": "Bi", "r²SCAN": 1.02, "HSE06": 0.97, "DD-RSH-CAM": 1.34}], "agreement": {"margin": 0.05, "all methods": {"on_each_member's_sign": {"agree": 18, "disagree": 0, "too_close_to_tell": 2}, "on_each_pair's_order": {"agree": 147, "disagree": 18, "too_close_to_tell": 9}}, "r²SCAN against DD-RSH-CAM": {"on_each_member's_sign": {"agree": 14, "disagree": 0, "too_close_to_tell": 2}, "on_each_pair's_order": {"agree": 104, "disagree": 9, "too_close_to_tell": 7}, "mean_difference": -0.833, "mean_absolute_difference_as_percent_of_the_mean_size": 29.8, "mean_absolute_difference_in_changes_between_members_as_percent_of_their_mean_size": 35.1}, "HSE06 against DD-RSH-CAM": {"on_each_member's_sign": {"agree": 14, "disagree": 0, "too_close_to_tell": 2}, "on_each_pair's_order": {"agree": 103, "disagree": 12, "too_close_to_tell": 5}, "mean_difference": -0.576, "mean_absolute_difference_as_percent_of_the_mean_size": 20.9, "mean_absolute_difference_in_changes_between_members_as_percent_of_their_mean_size": 24.6}}}, {"quantity": "the acceptor level, at which it turns negative, in eV above the valence-band top", "methods_and_checks": ["Each member is one guest atom in a supercell at one k-point, corrected for the cell's size, and usually by a larger cell in r²SCAN, which in narrow gaps has four. With VASP its structures were searched for in PBEsol and relaxed in r²SCAN, with rVV10 where that is named. The hybrids HSE06 and DD-RSH-CAM, in our DFT code, start mainly from those and from each other's, and r²SCAN's levels are set against HSE06's band edges, so the three aren't independent. Spin–orbit coupling is left out. Where an element has several sites, members may be on different ones. A value that isn't settled is left out, and the members' own records have further doubts. On 104 measured levels r²SCAN was 14% of the gap off on average, which passed our mark. It missed on 3d metals on a site and in Ge. On 105 measured levels HSE06 was 13% of the gap off on average, which passed our mark. It missed on 3d metals on a site, on interstitials and in Ge. On 98 measured levels DD-RSH-CAM was 16% of the gap off on average, which passed our mark. It missed on 3d metals on a site, on interstitials, in Ge, on single acceptors, on interstitial hydrogen and on 3d metals. The tests of the method as it's run here weren't blind: the calculation, and our rules for which values count, were refined after results on those cases had been seen, though nothing was fitted to them. In earlier blind tests against measurement, all three passed our mark on hydrogen and missed it on single donors, and r²SCAN passed it on 3d metals and missed it on single acceptors. A level in the gap is never negative, so the tally of signs says nothing here."], "members": [{"member": "Li", "note": "At a charge of +1 the larger supercell gave no usable energy for its lowest state.", "r²SCAN": 1.01, "HSE06": 0.74, "DD-RSH-CAM": 2.0}, {"member": "Be", "note": "It is (0/−2) in DD-RSH-CAM. In DD-RSH-CAM a state came from a start with a further trapped hole, which r²SCAN wasn't given.", "r²SCAN": 0.1, "HSE06": 0.8, "DD-RSH-CAM": 2.27}, {"member": "B", "note": "It rests on a trapped carrier's orbital in r²SCAN. It isn't settled in HSE06.", "r²SCAN": 1.4, "DD-RSH-CAM": 2.2}, {"member": "Na", "note": "None is counted, though there may be one, in r²SCAN. It isn't settled in HSE06 and DD-RSH-CAM."}, {"member": "Mg", "note": "It isn't settled in r²SCAN.", "HSE06": 0.5, "DD-RSH-CAM": 1.71}, {"member": "Al", "note": "It rests on a trapped carrier's orbital in r²SCAN. In DD-RSH-CAM a state came from a start with a further trapped hole, which r²SCAN wasn't given.", "r²SCAN": 0.68, "HSE06": 0.23, "DD-RSH-CAM": 1.44}, {"member": "Si", "note": "None was found in r²SCAN and HSE06. None is counted, though there may be one, in DD-RSH-CAM."}, {"member": "P", "note": "None is counted, though there may be one, in each method."}, {"member": "K", "note": "It is (+2/−1) in HSE06 and DD-RSH-CAM. It isn't settled in r²SCAN. In HSE06 and DD-RSH-CAM a state came from a start with a further trapped hole, which r²SCAN wasn't given.", "HSE06": 0.9, "DD-RSH-CAM": 1.81}, {"member": "Ca", "note": "It isn't settled in r²SCAN.", "HSE06": 0.52, "DD-RSH-CAM": 1.7}, {"member": "Sc", "note": "It rests on a trapped carrier's orbital in r²SCAN. In DD-RSH-CAM a state came from a start with a further trapped hole, which r²SCAN wasn't given.", "r²SCAN": 0.65, "HSE06": 0.24, "DD-RSH-CAM": 1.42}, {"member": "Ti", "note": "None is counted, though there may be one, in r²SCAN. It has no larger supercell.", "HSE06": 3.58, "DD-RSH-CAM": 4.27}, {"member": "V", "r²SCAN": 3.17, "HSE06": 2.69, "DD-RSH-CAM": 3.03}, {"member": "Mn", "r²SCAN": 3.2, "HSE06": 2.48, "DD-RSH-CAM": 2.53}, {"member": "Fe", "note": "It has no larger supercell.", "r²SCAN": 2.17, "HSE06": 1.25, "DD-RSH-CAM": 0.9}, {"member": "Ni", "note": "It is (+1/−1) in DD-RSH-CAM.", "r²SCAN": 1.9, "HSE06": 1.19, "DD-RSH-CAM": 1.02}, {"member": "Zn", "note": "It is (0/−2) in DD-RSH-CAM. It isn't settled in r²SCAN. It was also given starting structures that our other runs suggested, which other members may have lacked.", "HSE06": 0.34, "DD-RSH-CAM": 1.9}, {"member": "Ga", "note": "It rests on a trapped carrier's orbital in r²SCAN. In DD-RSH-CAM a state came from a start with a further trapped hole, which r²SCAN wasn't given.", "r²SCAN": 0.66, "HSE06": 0.23, "DD-RSH-CAM": 1.43}, {"member": "As", "note": "It is (+1/−1) in DD-RSH-CAM. None is counted, though there may be one, in r²SCAN. It isn't settled in HSE06.", "DD-RSH-CAM": 4.74}, {"member": "Sr", "note": "It isn't settled in r²SCAN.", "HSE06": 0.98, "DD-RSH-CAM": 2.01}, {"member": "Zr", "note": "None was found in each method."}, {"member": "Nb", "note": "None is counted, though there may be one, in each method."}, {"member": "Mo", "note": "None was found in r²SCAN.", "HSE06": 3.7, "DD-RSH-CAM": 4.4}, {"member": "Ru", "note": "It has no larger supercell.", "r²SCAN": 3.24, "HSE06": 2.9, "DD-RSH-CAM": 3.68}, {"member": "Rh", "r²SCAN": 2.35, "HSE06": 1.92, "DD-RSH-CAM": 2.58}, {"member": "Pd", "r²SCAN": 3.27, "HSE06": 2.9, "DD-RSH-CAM": 3.49}, {"member": "Cd", "note": "It isn't settled in r²SCAN.", "HSE06": 0.71, "DD-RSH-CAM": 1.45}, {"member": "In", "note": "It rests on a trapped carrier's orbital in r²SCAN. In DD-RSH-CAM a state came from a start with a further trapped hole, which r²SCAN wasn't given.", "r²SCAN": 0.67, "HSE06": 0.22, "DD-RSH-CAM": 1.4}, {"member": "Sn", "note": "None was found in r²SCAN and HSE06. None is counted, though there may be one, in DD-RSH-CAM."}, {"member": "Sb", "note": "None is counted, though there may be one, in each method."}, {"member": "Ba", "note": "At a charge of +1 the larger supercell gave no usable energy for its lowest state.", "r²SCAN": 1.42, "HSE06": 1.06, "DD-RSH-CAM": 2.19}, {"member": "La", "r²SCAN": 1.17, "HSE06": 0.76, "DD-RSH-CAM": 1.7}, {"member": "Ce", "note": "None was found in each method."}, {"member": "Gd", "note": "It rests on a trapped carrier's orbital in r²SCAN. Its 4f electrons are held in the core. In HSE06 and DD-RSH-CAM a state came from a start with a further trapped hole, which r²SCAN wasn't given.", "r²SCAN": 0.84, "HSE06": 0.41, "DD-RSH-CAM": 1.59}, {"member": "Er", "note": "It rests on a trapped carrier's orbital in r²SCAN. Its 4f electrons are held in the core. In DD-RSH-CAM a state came from a start with a further trapped hole, which r²SCAN wasn't given.", "r²SCAN": 0.74, "HSE06": 0.31, "DD-RSH-CAM": 1.49}, {"member": "Hf", "note": "None was found in r²SCAN and HSE06. None is counted, though there may be one, in DD-RSH-CAM."}, {"member": "Ta", "note": "None is counted, though there may be one, in each method."}, {"member": "W", "note": "None is counted, though there may be one, in each method."}, {"member": "Ir", "note": "It has no larger supercell.", "r²SCAN": 3.07, "HSE06": 2.81, "DD-RSH-CAM": 3.56}, {"member": "Pt", "note": "None was found in each method. It has no larger supercell."}, {"member": "Pb", "note": "None was found in r²SCAN and HSE06. None is counted, though there may be one, in DD-RSH-CAM."}, {"member": "Bi", "r²SCAN": 3.1, "HSE06": 2.96, "DD-RSH-CAM": 3.96}], "agreement": {"margin": 0.05, "all methods": {"on_each_member's_sign": {"agree": 28, "disagree": 0}, "on_each_pair's_order": {"agree": 280, "disagree": 65, "too_close_to_tell": 25}}, "HSE06 against DD-RSH-CAM": {"on_each_member's_sign": {"agree": 27, "disagree": 0}, "on_each_pair's_order": {"agree": 281, "disagree": 47, "too_close_to_tell": 23}, "mean_difference": -0.874, "mean_absolute_difference_as_percent_of_the_mean_size": 40.4, "mean_absolute_difference_in_changes_between_members_as_percent_of_their_mean_size": 44.7}, "r²SCAN against DD-RSH-CAM": {"on_each_member's_sign": {"agree": 20, "disagree": 0}, "on_each_pair's_order": {"agree": 136, "disagree": 41, "too_close_to_tell": 13}, "mean_difference": -0.454, "mean_absolute_difference_as_percent_of_the_mean_size": 34.2, "mean_absolute_difference_in_changes_between_members_as_percent_of_their_mean_size": 72.7}}}, {"quantity": "formation energy from the elements at 0 K, with the Fermi level in mid-gap, in eV", "methods_and_checks": ["The guest comes from its element at 0 K, and any atom that it replaces returns to its own, so no compound limits their chemical potentials. The Fermi level is in the middle of HSE06's gap, and each method has its own lowest charge there. The elements have r²SCAN's structures and magnetic orders in each method, but for weak moments and moves worth under 0.05 eV, and any change that r²SCAN found in a larger supercell is added in each. Unless it's noted otherwise, the r²SCAN and rev-vdW-DF2 values are VASP's, shifted by our DFT code's difference from it on single points in r²SCAN. The HSE06 value comes from the same code and supercells as its levels, with no dispersion forces. The rev-vdW-DF2 value comes from single points in VASP on r²SCAN's structures and spins, at each charge within 0.5 eV of the lowest in r²SCAN. HSE06's and rev-vdW-DF2's formation energies haven't been checked against measurements."], "members": [{"member": "Li", "note": "At a charge of +1 the larger supercell gave no usable energy for its lowest state.", "r²SCAN": 4.6}, {"member": "Be", "note": "In DD-RSH-CAM a state came from a start with a further trapped hole, which r²SCAN wasn't given.", "r²SCAN": 1.56, "HSE06": 1.62, "rev-vdW-DF2": 1.14}, {"member": "B", "r²SCAN": 1.93, "rev-vdW-DF2": 1.51}, {"member": "C", "note": "The shift of VASP's values is 0.34 eV downwards.", "r²SCAN": 5.54, "HSE06": 5.31, "rev-vdW-DF2": 4.86}, {"member": "Na", "note": "The charge in mid-gap is −2 in r²SCAN, −3 in HSE06. The shift of VASP's values is 0.24 eV downwards.", "r²SCAN": 6.3, "HSE06": 6.36}, {"member": "Mg", "r²SCAN": 0.25, "HSE06": 0.34, "rev-vdW-DF2": 0.36}, {"member": "Al", "note": "In DD-RSH-CAM a state came from a start with a further trapped hole, which r²SCAN wasn't given.", "r²SCAN": -3.0, "HSE06": -2.91, "rev-vdW-DF2": -3.01}, {"member": "Si", "r²SCAN": -2.91, "HSE06": -2.87, "rev-vdW-DF2": -3.19}, {"member": "P", "r²SCAN": -0.33, "HSE06": -0.45, "rev-vdW-DF2": -0.9}, {"member": "K", "note": "The charge in mid-gap is −2 in r²SCAN, −3 in HSE06. The shift of VASP's values is 0.40 eV downwards. In HSE06 and DD-RSH-CAM a state came from a start with a further trapped hole, which r²SCAN wasn't given.", "r²SCAN": 9.78, "HSE06": 10.11}, {"member": "Ca", "note": "The shift of VASP's values is 0.48 eV downwards.", "r²SCAN": 1.72, "HSE06": 1.74, "rev-vdW-DF2": 1.96}, {"member": "Sc", "note": "HSE06's value rests on elemental Sc, and a hybrid is poorly suited to a metal with partly filled d bands. The shift of VASP's values is 0.27 eV downwards. In DD-RSH-CAM a state came from a start with a further trapped hole, which r²SCAN wasn't given.", "r²SCAN": -3.42, "HSE06": -3.55, "rev-vdW-DF2": -3.08}, {"member": "Ti", "note": "HSE06's value rests on elemental Ti, and a hybrid is poorly suited to a metal with partly filled d bands. It has no larger supercell.", "r²SCAN": -4.16, "HSE06": -4.17, "rev-vdW-DF2": -3.95}, {"member": "V", "note": "HSE06's value rests on elemental V, and a hybrid is poorly suited to a metal with partly filled d bands.", "r²SCAN": -2.43, "HSE06": -2.73, "rev-vdW-DF2": -2.15}, {"member": "Mn", "note": "HSE06's value rests on elemental Mn, and a hybrid is poorly suited to a magnetic metal.", "r²SCAN": -0.7, "HSE06": -0.32, "rev-vdW-DF2": -0.46}, {"member": "Fe", "note": "The charge in mid-gap is 0 in r²SCAN, −1 in HSE06, 0 in rev-vdW-DF2. HSE06's value rests on elemental Fe, and a hybrid is poorly suited to a magnetic metal. The shift of VASP's values is 0.20 eV downwards. It has no larger supercell.", "r²SCAN": 1.39, "HSE06": 1.07, "rev-vdW-DF2": 1.16}, {"member": "Ni", "note": "The charge in mid-gap is 0 in r²SCAN, −1 in HSE06, 0 in rev-vdW-DF2. HSE06's value rests on elemental Ni, and a hybrid is poorly suited to a magnetic metal.", "r²SCAN": 3.23, "HSE06": 2.9, "rev-vdW-DF2": 3.11}, {"member": "Zn", "note": "The shift of VASP's values is 0.23 eV downwards. It was also given starting structures that our other runs suggested, which other members may have lacked.", "r²SCAN": 3.51, "HSE06": 3.47, "rev-vdW-DF2": 3.75}, {"member": "Ga", "note": "In DD-RSH-CAM a state came from a start with a further trapped hole, which r²SCAN wasn't given.", "r²SCAN": 0.28, "HSE06": 0.31, "rev-vdW-DF2": 0.45}, {"member": "As", "r²SCAN": 1.62, "HSE06": 1.53, "rev-vdW-DF2": 1.35}, {"member": "Sr", "note": "The shift of VASP's values is 0.43 eV downwards.", "r²SCAN": 4.24, "HSE06": 4.13, "rev-vdW-DF2": 4.49}, {"member": "Zr", "note": "HSE06's value rests on elemental Zr, and a hybrid is poorly suited to a metal with partly filled d bands.", "r²SCAN": -4.28, "HSE06": -4.33, "rev-vdW-DF2": -3.8}, {"member": "Nb", "note": "HSE06's value rests on elemental Nb, and a hybrid is poorly suited to a metal with partly filled d bands.", "r²SCAN": -3.18, "HSE06": -3.12, "rev-vdW-DF2": -2.99}, {"member": "Mo", "note": "HSE06's value rests on elemental Mo, and a hybrid is poorly suited to a metal with partly filled d bands.", "r²SCAN": -0.72, "HSE06": -0.53, "rev-vdW-DF2": -0.68}, {"member": "Ru", "note": "HSE06's value rests on elemental Ru, and a hybrid is poorly suited to a metal with partly filled d bands. It has no larger supercell.", "r²SCAN": 2.22, "HSE06": 1.97, "rev-vdW-DF2": 2.48}, {"member": "Rh", "note": "HSE06's value rests on elemental Rh, and a hybrid is poorly suited to a metal with partly filled d bands.", "r²SCAN": 3.07, "HSE06": 2.92, "rev-vdW-DF2": 3.12}, {"member": "Pd", "note": "HSE06's value rests on elemental Pd, and a hybrid is poorly suited to a metal with partly filled d bands.", "r²SCAN": 4.26, "HSE06": 4.35, "rev-vdW-DF2": 4.19}, {"member": "Cd", "note": "The charge in mid-gap is −1 in r²SCAN, −2 in HSE06. The shift of VASP's values is 0.44 eV downwards.", "r²SCAN": 5.76, "HSE06": 5.82}, {"member": "In", "note": "The shift of VASP's values is 0.28 eV downwards. In DD-RSH-CAM a state came from a start with a further trapped hole, which r²SCAN wasn't given.", "r²SCAN": 1.97, "HSE06": 2.12, "rev-vdW-DF2": 2.54}, {"member": "Sn", "r²SCAN": 0.49, "HSE06": 0.6, "rev-vdW-DF2": 0.82}, {"member": "Sb", "r²SCAN": 0.88, "HSE06": 0.95, "rev-vdW-DF2": 1.17}, {"member": "Ba", "note": "The shift of VASP's values is 0.42 eV downwards. At a charge of +1 the larger supercell gave no usable energy for its lowest state.", "r²SCAN": 7.15, "HSE06": 7.32, "rev-vdW-DF2": 7.02}, {"member": "La", "note": "HSE06's value rests on elemental La, and a hybrid is poorly suited to a metal with partly filled d bands. The shift of VASP's values is 0.28 eV downwards.", "r²SCAN": 0.97, "HSE06": 0.77, "rev-vdW-DF2": 1.39}, {"member": "Ce", "note": "HSE06's value rests on elemental Ce, and a hybrid is poorly suited to a metal with partly filled d bands. The shift of VASP's values is 0.27 eV downwards.", "r²SCAN": -2.09, "HSE06": -2.69, "rev-vdW-DF2": -1.52}, {"member": "Gd", "note": "The 4f electrons of Gd are held in the core, in the metal too, which may move all these values alike by some tenths of an eV. Its 4f electrons are held in the core. In HSE06 and DD-RSH-CAM a state came from a start with a further trapped hole, which r²SCAN wasn't given.", "r²SCAN": -0.97, "HSE06": -0.98, "rev-vdW-DF2": -0.41}, {"member": "Er", "note": "The shift of VASP's values is 0.28 eV upwards. The 4f electrons of Er are held in the core, in the metal too, which may move all these values alike by some tenths of an eV. Its 4f electrons are held in the core. In DD-RSH-CAM a state came from a start with a further trapped hole, which r²SCAN wasn't given.", "r²SCAN": -1.86, "HSE06": -1.83, "rev-vdW-DF2": -1.22}, {"member": "Hf", "note": "HSE06's value rests on elemental Hf, and a hybrid is poorly suited to a metal with partly filled d bands. The shift of VASP's values is 0.20 eV upwards.", "r²SCAN": -4.67, "HSE06": -4.6, "rev-vdW-DF2": -4.11}, {"member": "Ta", "note": "HSE06's value rests on elemental Ta, and a hybrid is poorly suited to a metal with partly filled d bands.", "r²SCAN": -3.99, "HSE06": -3.9, "rev-vdW-DF2": -3.71}, {"member": "W", "note": "The charge in mid-gap is +1 in r²SCAN, +1 in HSE06, +2 in rev-vdW-DF2. HSE06's value rests on elemental W, and a hybrid is poorly suited to a metal with partly filled d bands. The shift of VASP's values is 0.34 eV downwards.", "r²SCAN": -1.12, "HSE06": -0.93, "rev-vdW-DF2": -1.05}, {"member": "Ir", "note": "The charge in mid-gap is 0 in r²SCAN, 0 in HSE06, +1 in rev-vdW-DF2. HSE06's value rests on elemental Ir, and a hybrid is poorly suited to a metal with partly filled d bands. The shift of VASP's values is 0.28 eV downwards. It has no larger supercell.", "r²SCAN": 3.29, "HSE06": 3.1, "rev-vdW-DF2": 3.36}, {"member": "Pt", "note": "HSE06's value rests on elemental Pt, and a hybrid is poorly suited to a metal with partly filled d bands. The shift of VASP's values is 0.22 eV downwards. It has no larger supercell.", "r²SCAN": 3.81, "HSE06": 3.65, "rev-vdW-DF2": 3.84}, {"member": "Pb", "note": "The shift of VASP's values is 0.28 eV downwards.", "r²SCAN": 4.07, "HSE06": 4.2, "rev-vdW-DF2": 4.42}, {"member": "Bi", "note": "The shift of VASP's values is 0.35 eV downwards.", "r²SCAN": 4.14, "HSE06": 4.27, "rev-vdW-DF2": 4.29}], "agreement": {"margin": 0.1, "all methods": {"on_each_member's_sign": {"agree": 42, "disagree": 0}, "on_each_pair's_order": {"agree": 820, "disagree": 15, "too_close_to_tell": 23}}, "HSE06 against r²SCAN": {"on_each_member's_sign": {"agree": 41, "disagree": 0}, "on_each_pair's_order": {"agree": 802, "disagree": 2, "too_close_to_tell": 16}, "mean_difference": -0.0159, "mean_absolute_difference_as_percent_of_the_mean_size": 4.9, "mean_absolute_difference_in_changes_between_members_as_percent_of_their_mean_size": 5.2}, "rev-vdW-DF2 against r²SCAN": {"on_each_member's_sign": {"agree": 39, "disagree": 0}, "on_each_pair's_order": {"agree": 705, "disagree": 11, "too_close_to_tell": 25}, "mean_difference": 0.123, "mean_absolute_difference_as_percent_of_the_mean_size": 11.0, "mean_absolute_difference_in_changes_between_members_as_percent_of_their_mean_size": 10.3}}}, {"quantity": "its charge with the Fermi level in mid-gap", "methods_and_checks": ["Each member is one guest atom in a supercell at one k-point, corrected for the cell's size, and usually by a larger cell in r²SCAN, which in narrow gaps has four. With VASP its structures were searched for in PBEsol and relaxed in r²SCAN, with rVV10 where that is named. The hybrids HSE06 and DD-RSH-CAM, in our DFT code, start mainly from those and from each other's, and r²SCAN's levels are set against HSE06's band edges, so the three aren't independent. Spin–orbit coupling is left out. Where an element has several sites, members may be on different ones. A value that isn't settled is left out, and the members' own records have further doubts. On 104 measured levels r²SCAN was 14% of the gap off on average, which passed our mark. It missed on 3d metals on a site and in Ge. On 105 measured levels HSE06 was 13% of the gap off on average, which passed our mark. It missed on 3d metals on a site, on interstitials and in Ge. On 98 measured levels DD-RSH-CAM was 16% of the gap off on average, which passed our mark. It missed on 3d metals on a site, on interstitials, in Ge, on single acceptors, on interstitial hydrogen and on 3d metals. The tests of the method as it's run here weren't blind: the calculation, and our rules for which values count, were refined after results on those cases had been seen, though nothing was fitted to them. In earlier blind tests against measurement, all three passed our mark on hydrogen and missed it on single donors, and r²SCAN passed it on 3d metals and missed it on single acceptors. In the tallies, a charge of 0 or two equal charges count as too close to tell."], "members": [{"member": "Li", "note": "At a charge of +1 the larger supercell gave no usable energy for its lowest state.", "r²SCAN": -2.0}, {"member": "Be", "note": "In DD-RSH-CAM a state came from a start with a further trapped hole, which r²SCAN wasn't given.", "r²SCAN": -2.0, "HSE06": -2.0, "DD-RSH-CAM": -2.0}, {"member": "B", "r²SCAN": -1.0}, {"member": "C", "r²SCAN": 0.0, "HSE06": 0.0}, {"member": "Na", "r²SCAN": -2.0, "HSE06": -3.0, "DD-RSH-CAM": -2.0}, {"member": "Mg", "r²SCAN": -2.0, "HSE06": -2.0, "DD-RSH-CAM": -2.0}, {"member": "Al", "note": "In DD-RSH-CAM a state came from a start with a further trapped hole, which r²SCAN wasn't given.", "r²SCAN": -1.0, "HSE06": -1.0, "DD-RSH-CAM": -1.0}, {"member": "Si", "r²SCAN": 0.0, "HSE06": 0.0, "DD-RSH-CAM": 0.0}, {"member": "P", "r²SCAN": 1.0, "HSE06": 1.0, "DD-RSH-CAM": 1.0}, {"member": "K", "note": "In HSE06 and DD-RSH-CAM a state came from a start with a further trapped hole, which r²SCAN wasn't given.", "r²SCAN": -2.0, "HSE06": -3.0, "DD-RSH-CAM": -1.0}, {"member": "Ca", "r²SCAN": -2.0, "HSE06": -2.0, "DD-RSH-CAM": -2.0}, {"member": "Sc", "note": "In DD-RSH-CAM a state came from a start with a further trapped hole, which r²SCAN wasn't given.", "r²SCAN": -1.0, "HSE06": -1.0, "DD-RSH-CAM": -1.0}, {"member": "Ti", "note": "It has no larger supercell.", "r²SCAN": 0.0, "HSE06": 0.0, "DD-RSH-CAM": 0.0}, {"member": "V", "r²SCAN": 0.0, "HSE06": 0.0, "DD-RSH-CAM": 0.0}, {"member": "Mn", "r²SCAN": 0.0, "HSE06": 0.0, "DD-RSH-CAM": -1.0}, {"member": "Fe", "note": "It has no larger supercell.", "r²SCAN": 0.0, "HSE06": -1.0, "DD-RSH-CAM": -1.0}, {"member": "Ni", "r²SCAN": 0.0, "HSE06": -1.0, "DD-RSH-CAM": -1.0}, {"member": "Zn", "note": "It was also given starting structures that our other runs suggested, which other members may have lacked.", "r²SCAN": -2.0, "HSE06": -2.0, "DD-RSH-CAM": -2.0}, {"member": "Ga", "note": "In DD-RSH-CAM a state came from a start with a further trapped hole, which r²SCAN wasn't given.", "r²SCAN": -1.0, "HSE06": -1.0, "DD-RSH-CAM": -1.0}, {"member": "As", "r²SCAN": 1.0, "HSE06": 1.0, "DD-RSH-CAM": 1.0}, {"member": "Sr", "r²SCAN": -2.0, "HSE06": -2.0, "DD-RSH-CAM": -2.0}, {"member": "Zr", "r²SCAN": 0.0, "HSE06": 0.0, "DD-RSH-CAM": 0.0}, {"member": "Nb", "r²SCAN": 1.0, "HSE06": 1.0, "DD-RSH-CAM": 1.0}, {"member": "Mo", "r²SCAN": 1.0, "HSE06": 1.0, "DD-RSH-CAM": 1.0}, {"member": "Ru", "note": "It has no larger supercell.", "r²SCAN": 0.0, "HSE06": 0.0, "DD-RSH-CAM": 0.0}, {"member": "Rh", "r²SCAN": 0.0, "HSE06": 0.0, "DD-RSH-CAM": -1.0}, {"member": "Pd", "r²SCAN": 0.0, "HSE06": 0.0, "DD-RSH-CAM": 0.0}, {"member": "Cd", "r²SCAN": -1.0, "HSE06": -2.0, "DD-RSH-CAM": -2.0}, {"member": "In", "note": "In DD-RSH-CAM a state came from a start with a further trapped hole, which r²SCAN wasn't given.", "r²SCAN": -1.0, "HSE06": -1.0, "DD-RSH-CAM": -1.0}, {"member": "Sn", "r²SCAN": 0.0, "HSE06": 0.0, "DD-RSH-CAM": 0.0}, {"member": "Sb", "r²SCAN": 1.0, "HSE06": 1.0, "DD-RSH-CAM": 1.0}, {"member": "Ba", "note": "At a charge of +1 the larger supercell gave no usable energy for its lowest state.", "r²SCAN": -1.0, "HSE06": -1.0, "DD-RSH-CAM": -1.0}, {"member": "La", "r²SCAN": -1.0, "HSE06": -1.0, "DD-RSH-CAM": -1.0}, {"member": "Ce", "r²SCAN": 0.0, "HSE06": 0.0, "DD-RSH-CAM": 0.0}, {"member": "Gd", "note": "Its 4f electrons are held in the core. In HSE06 and DD-RSH-CAM a state came from a start with a further trapped hole, which r²SCAN wasn't given.", "r²SCAN": -1.0, "HSE06": -1.0, "DD-RSH-CAM": -1.0}, {"member": "Er", "note": "Its 4f electrons are held in the core. In DD-RSH-CAM a state came from a start with a further trapped hole, which r²SCAN wasn't given.", "r²SCAN": -1.0, "HSE06": -1.0, "DD-RSH-CAM": -1.0}, {"member": "Hf", "r²SCAN": 0.0, "HSE06": 0.0, "DD-RSH-CAM": 0.0}, {"member": "Ta", "r²SCAN": 1.0, "HSE06": 1.0, "DD-RSH-CAM": 1.0}, {"member": "W", "r²SCAN": 1.0, "HSE06": 1.0, "DD-RSH-CAM": 1.0}, {"member": "Ir", "note": "It has no larger supercell.", "r²SCAN": 0.0, "HSE06": 0.0, "DD-RSH-CAM": 0.0}, {"member": "Pt", "note": "It has no larger supercell.", "r²SCAN": 0.0, "HSE06": 0.0, "DD-RSH-CAM": 0.0}, {"member": "Pb", "r²SCAN": 0.0, "HSE06": 0.0, "DD-RSH-CAM": 0.0}, {"member": "Bi", "r²SCAN": 1.0, "HSE06": 1.0, "DD-RSH-CAM": 1.0}], "agreement": {"all methods": {"on_each_member's_sign": {"agree": 24, "disagree": 0, "too_close_to_tell": 17}, "on_each_pair's_order": {"agree": 548, "disagree": 6, "too_close_to_tell": 266}}, "HSE06 against r²SCAN": {"on_each_member's_sign": {"agree": 24, "disagree": 0, "too_close_to_tell": 17}, "on_each_pair's_order": {"agree": 578, "disagree": 0, "too_close_to_tell": 242}, "mean_difference": -0.122, "mean_absolute_difference_as_percent_of_the_mean_size": 16.1, "mean_absolute_difference_in_changes_between_members_as_percent_of_their_mean_size": 20.0}, "DD-RSH-CAM against r²SCAN": {"on_each_member's_sign": {"agree": 24, "disagree": 0, "too_close_to_tell": 16}, "on_each_pair's_order": {"agree": 524, "disagree": 1, "too_close_to_tell": 255}, "mean_difference": -0.1, "mean_absolute_difference_as_percent_of_the_mean_size": 19.4, "mean_absolute_difference_in_changes_between_members_as_percent_of_their_mean_size": 24.6}}}, {"quantity": "the distance from the guest to its nearest atom at that charge, in Å", "methods_and_checks": ["It is VASP's, in the first supercell, after a search in PBEsol, and wasn't checked against measurement. Each functional relaxes from the last one's structure, and stops once it's predicted to gain under 8 meV more (16 in r²SCAN, after its first step), so distances may be a few hundredths of an Å off its own minimum, or still the last one's."], "members": [{"member": "Li", "note": "At a charge of +1 the larger supercell gave no usable energy for its lowest state.", "r²SCAN": 1.91}, {"member": "Be", "note": "In DD-RSH-CAM a state came from a start with a further trapped hole, which r²SCAN wasn't given.", "r²SCAN": 1.83}, {"member": "B", "r²SCAN": 1.41}, {"member": "C", "r²SCAN": 1.3}, {"member": "Na", "r²SCAN": 2.03}, {"member": "Mg", "r²SCAN": 1.97}, {"member": "Al", "note": "In DD-RSH-CAM a state came from a start with a further trapped hole, which r²SCAN wasn't given.", "r²SCAN": 1.87}, {"member": "Si", "r²SCAN": 1.79}, {"member": "P", "r²SCAN": 1.72}, {"member": "K", "note": "In HSE06 and DD-RSH-CAM a state came from a start with a further trapped hole, which r²SCAN wasn't given.", "r²SCAN": 2.11}, {"member": "Ca", "r²SCAN": 2.1}, {"member": "Sc", "note": "In DD-RSH-CAM a state came from a start with a further trapped hole, which r²SCAN wasn't given.", "r²SCAN": 2.02}, {"member": "Ti", "note": "It has no larger supercell.", "r²SCAN": 1.93}, {"member": "V", "r²SCAN": 1.91}, {"member": "Mn", "r²SCAN": 1.88}, {"member": "Fe", "note": "It has no larger supercell.", "r²SCAN": 1.87}, {"member": "Ni", "r²SCAN": 1.87}, {"member": "Zn", "note": "It was also given starting structures that our other runs suggested, which other members may have lacked.", "r²SCAN": 1.99}, {"member": "Ga", "note": "In DD-RSH-CAM a state came from a start with a further trapped hole, which r²SCAN wasn't given.", "r²SCAN": 1.93}, {"member": "As", "r²SCAN": 1.83}, {"member": "Sr", "r²SCAN": 2.16}, {"member": "Zr", "r²SCAN": 2.03}, {"member": "Nb", "r²SCAN": 1.96}, {"member": "Mo", "r²SCAN": 1.93}, {"member": "Ru", "note": "It has no larger supercell.", "r²SCAN": 1.95}, {"member": "Rh", "r²SCAN": 1.94}, {"member": "Pd", "r²SCAN": 1.96}, {"member": "Cd", "r²SCAN": 2.06}, {"member": "In", "note": "In DD-RSH-CAM a state came from a start with a further trapped hole, which r²SCAN wasn't given.", "r²SCAN": 2.04}, {"member": "Sn", "r²SCAN": 1.99}, {"member": "Sb", "r²SCAN": 1.95}, {"member": "Ba", "note": "At a charge of +1 the larger supercell gave no usable energy for its lowest state.", "r²SCAN": 2.17}, {"member": "La", "r²SCAN": 2.16}, {"member": "Ce", "r²SCAN": 2.1}, {"member": "Gd", "note": "Its 4f electrons are held in the core. In HSE06 and DD-RSH-CAM a state came from a start with a further trapped hole, which r²SCAN wasn't given.", "r²SCAN": 2.09}, {"member": "Er", "note": "Its 4f electrons are held in the core. In DD-RSH-CAM a state came from a start with a further trapped hole, which r²SCAN wasn't given.", "r²SCAN": 2.09}, {"member": "Hf", "r²SCAN": 2.02}, {"member": "Ta", "r²SCAN": 1.96}, {"member": "W", "r²SCAN": 1.93}, {"member": "Ir", "note": "It has no larger supercell.", "r²SCAN": 1.95}, {"member": "Pt", "note": "It has no larger supercell.", "r²SCAN": 1.97}, {"member": "Pb", "r²SCAN": 2.06}, {"member": "Bi", "r²SCAN": 2.03}]}]}